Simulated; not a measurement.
{"formula": "Mn4CrO8", "space_group": "C2/m", "property": "magnetic ground state among collinear orders", "method": {"name": "r²SCAN+U (U = 1.7 eV on Mn and 1 eV on Cr)", "program": "dft", "known_error": "On oxides and halides with a U in our tests, it told rightly whether a magnet has a net moment or is an antiferromagnet in 158 of 184, missed measured ordered moments by 0.3 μB on average, and gave an order to 10 of 11 that really have none. Its competing phases and elements may have used one too. Put on one zero, their energies agreed within 0.13 meV per atom in nine of ten, but about one magnetic run in fifty ended in another state."}, "notes": ["The moments are spins alone, and a site's is that within a sphere whose radius is about 0.4 of its atom's shortest bond.", "A label such as Mn1 counts that element's sites, in the structure's order.", "In our tests on oxides, the gap in r²SCAN with a U missed measured ones by 0.5 eV on average, and was about as often too wide as too narrow."], "caution": "Some of these results are doubtful; see the notes after them.", "structure": {"cell": {"a": 10.296, "b": 5.716, "c": 6.033, "beta": 123.02}, "sites": [["Mn", "2a", 0, 0, 0], ["Mn", "2d", 0, 0.5, 0.5], ["Mn", "4e", 0.25, 0.25, 0], ["Cr", "2b", 0, 0.5, 0], ["O", "4i", 0.2573, 0, 0.2159], ["O", "4i", 0.2691, 0, 0.8101], ["O", "8j", 0.0279, 0.2484, 0.8044]], "relaxed_in": "r²SCAN+U (U = 1.7 eV on Mn and 1 eV on Cr)", "starting_structure": "a calculated one from the Materials Project"}, "values": {"magnetic_order": "antiferromagnetic", "kind_of_order_is_decided_in_this_method": true, "net_moment_μB_per_formula_unit": 0.0, "site_moments_μB": {"Mn1": [3.49, -3.49], "Mn2": [4.15, -4.15], "Mn3": [2.67, -2.67], "Cr": [2.38, -2.38], "O1": [0.07, -0.07, 0.02, -0.02], "O2": [0.02, -0.02]}, "list_of_orders": [{"order": "the ground state's order (spins opposed in all of the Cr–Mn1 pairs at 2.87 Å, none of the Mn3–Mn3 pairs at 2.87 Å, half of the Mn1–Mn3 pairs at 2.95 Å, all of the Cr–Mn2 pairs at 3.05 Å, none of the Mn1–Mn2 pairs at 4.19 Å and all at 4.31 Å)", "energy_meV_per_magnetic_atom": -13.4}, {"order": "spins opposed in all of the Cr–Mn1 pairs at 2.87 Å, none of the Mn3–Mn3 pairs at 2.87 Å, all of the Mn1–Mn3 pairs at 2.95 Å, all of the Cr–Mn2 pairs at 3.05 Å, none of the Mn1–Mn2 pairs at 4.19 Å and none at 4.31 Å", "energy_meV_per_magnetic_atom": -11.4}, {"order": "spins opposed in all of the Cr–Mn1 pairs at 2.87 Å, all of the Mn3–Mn3 pairs at 2.87 Å, half of the Mn1–Mn3 pairs at 2.95 Å, all of the Cr–Mn2 pairs at 3.05 Å, none of the Mn1–Mn2 pairs at 4.19 Å and all at 4.31 Å", "energy_meV_per_magnetic_atom": -8.0}, {"order": "Cr opposed to Mn (spins opposed in all of the Cr–Mn1 pairs at 2.87 Å, none of the Mn3–Mn3 pairs at 2.87 Å, none of the Mn1–Mn3 pairs at 2.95 Å, all of the Cr–Mn2 pairs at 3.05 Å, none of the Mn1–Mn2 pairs at 4.19 Å and none at 4.31 Å)", "energy_meV_per_magnetic_atom": -3.6}, {"order": "parallel spins", "energy_meV_per_magnetic_atom": 0}, {"order": "spins opposed in none of the Cr–Mn1 pairs at 2.87 Å, none of the Mn3–Mn3 pairs at 2.87 Å, none of the Mn1–Mn3 pairs at 2.95 Å, all of the Cr–Mn2 pairs at 3.05 Å, all of the Mn1–Mn2 pairs at 4.19 Å and all at 4.31 Å", "energy_meV_per_magnetic_atom": 16.5}]}, "ground_state": {"method": "r²SCAN+U", "program": "dft", "energy_above_hull_meV_per_atom": 78}, "notes_on_the_results": {"notes": ["By their coarse meshes of k-points, the list's energies can be several meV off.", "Spins are opposed in all of the Cr–Mn1 pairs at 2.86 Å and in none of the Mn3–Mn3 pairs at 2.86 Å. The pairs that O bridges at over 140° are Mn–O–Mn at 4.16 Å (165°), all parallel; and Mn–O–Mn at 4.32 Å (167°), all opposed.", "This is the lowest state found from 28 collinear starts. The list's distances and energies, per Mn or Cr atom, are from rougher runs with fewer k-points, on the structure relaxed from parallel spins. With the two compared states relaxed and with the full k-points, this state lies 16.3 meV per Mn or Cr atom below parallel spins. In rougher runs, whose k-points may differ, another magnetic order has nearly the lowest one's energy, and a gap in r²SCAN+U that is about 0.7 eV narrower. The list leaves out further states, from −2.2 up. In the list, the state at 0 is a metal.", "In its magnetic order, a distortion shifts atoms by up to 0.03 Å, which is averaged out in the structure that is given. Before that averaging, Mn1 has 6 O at 1.96 to 2.25 Å.", "The electrons with a U may settle in several states, and this is the lowest that a search found in this cell."]}}